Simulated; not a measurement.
{"formula": "Ba6ZnIn2", "space_group": "P4_2/mnm", "property": "a calculation that gave no result", "of": {"calculation": "the spins' linear response", "settings": {"transition": "Curie", "functional": "r2SCAN"}}, "method": {"name": "the spins' linear response, for the crystal as relaxed in r²SCAN", "program": "dft"}, "notes": ["The remaining notes are on the crystal's structure and ground state.", "r²SCAN can give a metal moments that are too large, or that the real one lacks, and can choose the wrong order."], "structure": {"cell": {"a": 11.506, "c": 5.96}, "sites": [["Ba", "4f", 0.3859, 0.3859, 0], ["Ba", "8i", 0.0267, 0.2952, 0], ["Zn", "2a", 0, 0, 0], ["In", "4g", 0.299, 0.701, 0]], "relaxed_in": "r²SCAN", "starting_structure": "a calculated one from the Alexandria database"}, "ground_state": {"method": "r²SCAN", "program": "dft", "energy_above_hull_meV_per_atom": 24, "magnetic_order": "ferromagnetic", "kind_of_order_is_decided_in_this_method": false}, "notes_on_the_results": {"notes": ["The calculation in r²SCAN gave no ordering temperature. The response couldn't be completed, as happens where a moment dies on the finer mesh or the state is unstable, so there are no values."]}, "run_times": {"this_calculation": ["r²SCAN single point (18 atoms, 24 k-points, spin-polarised, light settings): 42 s on 4 vCPUs (AMD EPYC).", "r²SCAN single point with exchange couplings, stopped by an error (18 atoms, 108 k-points, spin-polarised): 2.8 min on 16 vCPUs (AMD EPYC).", "Together these used 48 vCPU-minutes."]}}